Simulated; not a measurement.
{"formula": "Sr2YMoO6", "space_group": "C2/m", "property": "band gap and magnetic moments under pressure", "method": {"name": "r²SCAN+U (U = 2.7 eV on Mo), from cells of slightly less and more volume with the shape and atoms relaxed, at 0 K", "program": "dft", "known_error": "In our tests of r²SCAN on nine mostly stiff crystals without moments, the gap's dE/d ln V was on average 1.0 eV from the measured one and its dE/dP 7 meV per GPa, though a soft crystal's error per GPa can be many times that, and those tests say nothing of a magnet's slopes."}, "notes": ["The remaining notes are on the crystal's structure and ground state.", "The gap in r²SCAN+U may be too narrow, but a U on Mo or W can also open a gap in a crystal that is really a metal.", "r²SCAN+U can choose the wrong magnetic order, or give one to a crystal that really has none.", "A U can give moments to a compound with one d electron that really has none, as it does the metal SrVO₃, and VO₂, whose ions really pair."], "caution": "Some of these results are doubtful; see the notes after them.", "structure": {"cell": {"a": 9.956, "b": 5.865, "c": 5.883, "beta": 125.62}, "sites": [["Sr", "4i", 0.2477, 0, 0.7316], ["Y", "2a", 0, 0, 0], ["Mo", "2d", 0, 0.5, 0.5], ["O", "4i", 0.2726, 0, 0.1864], ["O", "8j", 0.049, 0.2604, 0.3128]], "relaxed_in": "r²SCAN+U (U = 2.7 eV on Mo)", "starting_structure": "a calculated one, made by putting other elements into a structure from the Materials Project or the Crystallography Open Database and relaxing it with the learned potential PET-OMat"}, "values": {"gap_slope_with_pressure_meV_per_GPa": -7.1, "gap_slope_with_log_volume_eV": 1.04, "least_direct_gap_slope_with_log_volume_eV": 0.78, "log_moment_slope_with_log_volume": 0.33, "hydrostatic_bulk_modulus_GPa": 146}, "ground_state": {"method": "r²SCAN+U", "program": "dft", "energy_above_hull_meV_per_atom": 0, "band_gap_eV": 1.13, "magnetic_order": "antiferromagnetic"}, "notes_on_the_results": {"notes": ["With 2% less and more volume (steps of 0.02 in ln V), and the shape and atoms relaxed, in the same magnetic order, the pressure changes by +3.05 and −2.79 GPa, which is a bulk modulus of 146 GPa. Each 1% of volume changes a by 0.33%, b by 0.38% and c by 0.26%, and the angles too.", "The r²SCAN+U gap changes by −20 meV when squeezed and by +21 meV when stretched, so dE/d ln V is 1.04 eV and dE/dP is −7.1 meV per GPa.", "The least direct gap changes by −15 meV when squeezed and by +16 meV when stretched, so its dE/d ln V is 0.78 eV and its dE/dP is −5.4 meV per GPa.", "The integral of the spin density's size, which is 0.12 μB per atom, changes by −0.64% when squeezed and by +0.68% when stretched, so d ln m/d ln V is 0.33.", "A slope of under 1 eV in the volume is within the method's error, so even its sign is unsure."]}, "run_times": {"this_property": ["r²SCAN+U relaxation in a fixed cell, 9 runs (20 atoms, 150 k-points, spin-polarised): from 48 s (2 steps) to 4.0 min (5 steps) on 16 vCPUs, summing to 18 min.", "r²SCAN+U single point with band energies, 3 runs (20 atoms, 150 k-points, bands at 37 k-points, spin-polarised): 32 to 35 s each on 16 vCPUs (AMD EPYC), summing to 1.7 min.", "Together these used 5.3 vCPU-hours."]}}